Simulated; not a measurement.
{"formula": "Ni(HSeO3)2·4H2O", "space_group": "C2/c", "property": "Bader charges", "method": {"name": "r²SCAN+U+rVV10 (U = 2.4 eV on Ni), with Bader's analysis of the density", "program": "our DFT code", "known_error": "In our tests on over 100 crystals, our DFT code's and VASP's mean charges of an element differed by 0.01 e in the median, and by about 0.3 e at most, in perchlorates, where our DFT code's match a calculation with all the electrons."}, "notes": ["Sites are numbered by element in the order of the structure's list, and are given only where an element's atoms differ by 0.05 e or more.", "A Bader charge is not an oxidation state: in a salt it's usually smaller, and in an alloy it also counts how the atoms share the space.", "Our own script averages the atoms' charges, and gives any maximum of the density on a bond between two like atoms of a non-metal or metalloid to those atoms.", "The remaining notes are on the crystal's structure and ground state.", "In our tests on oxides of divalent Mn or Ni, the gap in r²SCAN with a U was mostly too narrow, by up to 1.8 eV.", "r²SCAN+U+rVV10 can choose the wrong magnetic order, or give one to a crystal that really has none."], "structure": {"cell": {"a": 14.438, "b": 7.378, "c": 10.878, "beta": 126.67}, "sites": [["Ni", "4e", 0, 0.0315, 0.25], ["H", "8f", 0.0598, 0.3802, 0.3343], ["H", "8f", 0.0619, 0.3178, 0.8333], ["H", "8f", 0.175, 0.4315, 0.0659], ["H", "8f", 0.1812, 0.2293, 0.23], ["H", "8f", 0.2315, 0.4871, 0.9845], ["Se", "8f", 0.1346, 0.1327, 0.6087], ["O", "4e", 0, 0.3033, 0.25], ["O", "4e", 0, 0.7587, 0.25], ["O", "8f", 0.1102, 0.0421, 0.1855], ["O", "8f", 0.1408, 0.0302, 0.4762], ["O", "8f", 0.1565, 0.4689, 0.9671], ["O", "8f", 0.2138, 0.3548, 0.2433]], "relaxed_in": "r²SCAN+U+rVV10 (U = 2.4 eV on Ni)", "starting_structure": "a calculated one from the Materials Project"}, "values": {"mean_charges_e": {"Ni": 1.43, "H": 0.65, "Se": 2.07, "O": -1.21}, "charges_of_unlike_sites_e": {"O1": -1.28, "O2": -1.29, "O3": -1.15, "O4": -1.15, "O5": -1.28, "O6": -1.16}, "mean_basin_volumes_Å3": {"Ni": 8.7, "H": 1.6, "Se": 17.3, "O": 16.7}}, "ground_state": {"method": "r²SCAN+U+rVV10", "program": "our DFT code", "energy_above_hull_meV_per_atom": 2, "magnetic_order": "antiferromagnetic"}, "notes_on_the_results": {"notes": ["The basins leave out 3% of the cell, where the density is under 0.001 electrons per bohr³."]}, "run_times": {"this_property": ["Our DFT code, r²SCAN+U+rVV10 single point with Bader charges (46 atoms, 96 k-points, spin-polarised): 2.4 min on 16 vCPUs (AMD EPYC)."]}}